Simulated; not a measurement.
{"formula": "Sr2YbReO6", "space_group": "Fm-3m", "property": "vacancy", "of": {"defect": "O vacancy", "charge": 0}, "method": {"name": "r²SCAN supercell, relaxed in a fixed cell", "program": "dft", "known_error": "In 25 pure metals the vacancy's energy was 0.3 eV from the measured one on average and up to 1.1 eV off, and O's in twelve oxides 0.8 eV and up to 1.9; no alloy or metallic compound was checked, and of magnetic compounds only two oxides, whose O vacancies were 0.3 and 0.9 eV too high."}, "notes": ["The values leave out spin–orbit coupling.", "The remaining notes are on the crystal's structure and ground state.", "A real form can lie above another if it is made at high pressure or temperature. DFT can also misrank two forms, as r²SCAN puts rutile above anatase, and hcp Co above bcc.", "r²SCAN binds trivalent Yb too weakly, by about 0.6 eV for each Yb atom beyond its usual error, and divalent YbCl₂ by 0.4, in our tests against measurement. It also puts Yb's filled 4f levels too high, which narrows the gap of a compound of divalent Yb or closes it.", "r²SCAN can give a metal moments that are too large, or that the real one lacks, and can choose the wrong order."], "caution": "The crystal's structure or ground state is in some doubt; see the notes after the results.", "values": {"formation_energy_with_its_atom_put_in_its_element_eV": null, "element_as": null, "change_of_net_moment_muB": null}, "structure": {"cell": {"a": 8.214}, "sites": [["Sr", "8c", 0.25, 0.25, 0.25], ["Yb", "4a", 0, 0, 0], ["Re", "4b", 0.5, 0.5, 0.5], ["O", "24e", 0.2645, 0, 0]], "relaxed_in": "r²SCAN", "starting_structure": "a calculated one from the Materials Project"}, "ground_state": {"method": "r²SCAN", "program": "dft", "energy_above_hull_meV_per_atom": 42, "magnetic_order": "ferrimagnetic", "kind_of_order_is_decided_in_this_method": false}, "notes_on_the_results": {"notes": ["Its energy isn't settled. The crystal itself has a lower form, into which the defect lets it relax. With the atom put back, the supercell of 60 atoms relaxes to 31 meV per atom under the crystal, or 1.86 eV in all. There O has moved furthest, by 0.44 Å, and to within 0.1 Å the space group is C2/m. In a supercell of 60 atoms that repeats every 10.1 Å, the calculation gave 5.25 eV for the vacancy on O, against O₂ molecules. The vacancy is set against the supercell relaxed without it, which lies 1.86 eV under the undistorted crystal. The cell's net moment changed by +2.00 μB. A lone vacancy's energy in this crystal may be very different, so nothing here counts as a value. A learned potential (PET-OMat) finds the crystal itself ready to distort, as DFT does, so DFT started from the undistorted crystal. Other minima weren't looked for, and one may be lower.", "The remaining notes are on the crystal's structure and ground state.", "The crystal lies 42 meV per atom above another structure of this formula, one built by analogy with a form of Sr₂CaReO₆, in space group P2_1/c.", "The magnetic order is undecided, since the lowest states are too close to rank with confidence.", "A distortion to a lower symmetry strains the crystal by up to 0.2%, which is averaged out in the structure that is given.", "With an open 4f shell on Yb, the crystal may really have a gap: in our tests r²SCAN left none in NaYbS₂, to which HSE06 gave 2.2 eV.", "The ground state leaves out spin–orbit coupling, which is strong on Re, and can change or remove the moments, and with them the order and any gap."]}, "run_times": {"this_property": ["The learned potential PET-OMat, relaxations of a supercell with a vacancy (59 atoms, 2 defect positions): 70 s on 16 vCPUs (Intel Xeon).", "r²SCAN relaxation in a fixed cell, 3 runs (3×3×3 k-mesh, spin-polarised): from 3.8 min (59 atoms, 9 steps) to 7.6 min (59 atoms, 12 steps) on 16 vCPUs (AMD EPYC), summing to 16 min.", "r²SCAN single point, 4 runs (spin-polarised): from 1.9 min (10 atoms, 1,152 k-points) to 18 min (59 atoms, 192 k-points) on 16 vCPUs (AMD EPYC), summing to 40 min.", "r²SCAN single point (10 atoms, 162 k-points, spin-polarised): 37 s on 4 vCPUs (AMD EPYC).", "Together these used 15 vCPU-hours.", "Its runs, timed or not, include those on the perfect crystal, but not any shared ones behind its element's energy."]}}